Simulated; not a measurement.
{"formula": "La2Ce2O7", "space_group": "Fd-3m", "property": "band gap", "method": {"name": "HSE06, without phonons or spin–orbit coupling, but for the values that name the coupling", "program": "dft", "known_error": "In our three tests on gaps that end in an empty f level, HSE06 without spin–orbit coupling lay 0 to 1.1 eV above the measured optical gap."}, "structure": {"origin_choice": 2, "cell": {"a": 11.188}, "sites": [["La", "16c", 0, 0, 0], ["Ce", "16d", 0.5, 0.5, 0.5], ["O", "8a", 0.125, 0.125, 0.125], ["O", "48f", 0.4058, 0.125, 0.125]], "relaxed_in": "r²SCAN", "starting_structure": "a calculated one from the Materials Project"}, "values": {"band_gap_eV": 4.01, "gap_type": "direct", "valence_top_at": "X", "conduction_bottom_at": "X", "least_direct_gap_eV": 4.01, "band_gap_with_spin_orbit_eV": 3.94}, "ground_state": {"method": "r²SCAN", "program": "dft", "energy_above_hull_meV_per_atom": 15, "band_gap_eV": 2.52, "magnetic_order": "none"}, "notes_on_the_results": {"notes": ["The conduction bands are as low at L, to within 0.01 eV.", "The gap with spin–orbit coupling is HSE06's, less the 0.07 eV that the coupling takes from the gap in r²SCAN on this structure."]}, "run_times": {"this_property": ["HSE06 single point with band energies (22 atoms, 3×3×3 k-mesh, bands at 4 k-points): 2.3 min on 16 vCPUs (Intel Xeon).", "r²SCAN+SOC single point with band energies (22 atoms, 3×3×3 k-mesh, with a search for the band edges over many further k-points): 53 s on 16 vCPUs (Intel Xeon).", "Together these used 51 vCPU-minutes.", "Of these, the runs added for a study of the band edges with spin–orbit coupling (methods run: r²SCAN+SOC) used 14 vCPU-minutes.", "A calculation may also rest on runs that weren't added for it."]}}